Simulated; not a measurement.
{"formula": "CaFe3CuAl8", "space_group": "I4/mmm", "property": "random alloy", "of": {"alloy": "Ca(Fe1-xCux)4Al8", "x": 0.25}, "method": {"name": "r²SCAN on a special quasirandom cell of 52 atoms, at 0 K and without the entropy of mixing", "program": "The DFT code, and icet 4.0 for the arrangement", "known_error": "We have no test on such alloys, and in our tests on eight alloys of two metals, the mixing energy missed the measured or fitted one by 17 meV per atom on average, and by 48 in Cu–Au."}, "notes": ["In our tests on metals, r²SCAN made strong magnets' moments 14% too large on average, and gave moments to many that have no magnetic order, which can also shift a mixing energy.", "The cell holds only 4 Cu atoms, so it is a rough stand-in for a random alloy.", "The distances are means over each shared site's 10 nearest atoms.", "r²SCAN puts the magnetic metals Cr, Fe and Co too low in energy beside many of their compounds, so one that has been made can seem unstable, most of all where that element is among its competing phases. In our tests, the formation energies of CoSb, Co₂P, Zr₂Co, HfCo₂, FeGe, FeSi and Cr₃Si lay about 0.1 to 0.2 eV per atom above measured ones, but those of Pt's alloys with Cr or Fe (CrPt₃, FePt, FePt₃ and Fe₃Pt) lay about as far below."], "structure": {"cell": {"a": 8.754, "c": 5.043}, "sites": [["Ca", "2a", 0, 0, 0], [{"Fe": 0.75, "Cu": 0.25}, "8f", 0.25, 0.25, 0.25], ["Al", "8i", 0.3429, 0, 0], ["Al", "8j", 0.2749, 0.5, 0]], "relaxed_in": "r²SCAN", "starting_structure": "one between the relaxed CaFe4Al8 and CaCu4Al8, both begun in the structure of CaFe4Al8, which is a calculated one from the Materials Project"}, "values": {"mixing_energy_meV_per_atom": 7.2, "interaction_parameter_eV_per_shared_site": 0.124, "formation_energy_eV_per_atom": -0.291, "net_spin_moment_μB_per_atom": 0.43, "mean_sizes_of_spin_moments_in_atomic_spheres_μB": {"Fe": 2.07}, "density_g_per_cm3": 4.19, "volume_Å3_per_atom": 14.86, "volume_above_vegards_law_percent": -0.3, "mean_nearest_neighbour_distances_Å": {"Fe–Fe": 2.5, "Fe–Cu": 2.56, "Fe–Al": 2.59, "Cu–Cu": 2.52, "Cu–Al": 2.62}}, "ground_state": {"method": "r²SCAN", "program": "dft", "energy_above_hull_meV_per_atom": 10}, "notes_on_the_results": {"notes": ["The mixing energy takes the end members on the cell's own k-points, and would be 7.2 meV per atom with them on their usual meshes. In our tests on small cells of metals, the k-points left errors of up to 4 meV per atom in the mixing energy.", "The cell's spins were started in the ferromagnetic order that was found for CaFe4Al8. No other start was tried, so a lower state may exist, and a real alloy's spins may be disordered. The mixing energy is taken from each end member's own lowest state, which for CaCu4Al8 has no moments.", "The structure is the supercell's average, in CaFe4Al8's symmetry, and the atoms lie up to 0.08 Å from its sites. A learned potential took the relaxation's first steps, and DFT finished it.", "The formation energy is relative to fcc Ca, fcc Cu, ferromagnetic bcc Fe and fcc Al."]}, "run_times": {"this_property": ["r²SCAN single point, 5 runs (13 atoms): from 4 s (256 k-points, light settings) to 24 s (256 k-points, spin-polarised, light settings) on 4 vCPUs, summing to 68 s.", "r²SCAN single point, 13 runs (spin-polarised): from 7 s (13 atoms, 256 k-points, light settings) to 71 s (26 atoms, 320 k-points) on 16 vCPUs, summing to 4.1 min.", "r²SCAN single point, 3 runs (spin-polarised): from 3 s (26 atoms, 128 k-points, light settings) to 5 s (52 atoms, 160 k-points) on one H100 GPU, summing to 11 s.", "r²SCAN relaxation, 2 runs (13 atoms, spin-polarised): 22 s (180 k-points, 6 steps) and 48 s (640 k-points, 5 steps) on 4 vCPUs.", "r²SCAN relaxation, 4 runs (spin-polarised): from 12 s (26 atoms, 90 k-points, 5 steps) to 35 s (52 atoms, 60 k-points, 4 steps) on 16 vCPUs, summing to 1.8 min.", "r²SCAN single point (13 atoms, 256 k-points, spin-polarised, light settings): 10 s on 16 vCPUs (AMD EPYC).", "r²SCAN single point with band energies (13 atoms, 640 k-points, bands at 140 k-points, spin-polarised): 3 s on one H100 GPU.", "The learned potential PET-MAD, first guess at the structure, which DFT may not use (13 atoms): 13 s on 4 vCPUs (AMD EPYC).", "r²SCAN single point, 5 runs (13 atoms): from 14 s (45 k-points, spin-polarised) to 31 s (256 k-points, spin-polarised, light settings) on 4 vCPUs (Intel Xeon), summing to 2.0 min.", "r²SCAN single point, 3 runs: from 29 s (13 atoms, 480 k-points) to 7.7 min (52 atoms, 120 k-points, spin-polarised) on 16 vCPUs (Intel Xeon), summing to 11 min.", "r²SCAN relaxation, 3 runs (4 steps): from 14 s (13 atoms, 180 k-points) to 4.8 min (52 atoms, 60 k-points, spin-polarised) on 16 vCPUs (Intel Xeon), summing to 5.3 min.", "r²SCAN single point with band energies (13 atoms, 256 k-points, bands at 140 k-points): 16 s on 16 vCPUs (Intel Xeon).", "The learned potential PET-OMat, relaxations of the shaken end members, with the choice of their supercell (52 atoms): 15 s on 4 vCPUs (Intel Xeon).", "icet and the learned potential PET-OMat, search for a special quasirandom structure, and its relaxation to start DFT from (52 atoms): 15 s on 4 vCPUs (Intel Xeon).", "Together these used 6.4 vCPU-hours and 15 s of an H100.", "Its runs, timed or not, include those on its pure end members."]}}